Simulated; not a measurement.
{"formula": "BiVO4", "space_group": "Cmcm", "property": "refractive index and optical absorption", "method": {"name": "r²SCAN by independent particles, moved to HSE06's gap, without excitons, local fields, phonons or spin–orbit coupling", "program": "dft", "known_error": "In our tests on 54 crystals with direct gaps over 1.2 eV, it missed the refractive index measured below the gap by 3% on average, while Abbe numbers were about a quarter too high, and absorption near the edge was often only half the measured."}, "notes": ["If p, d or f levels of Bi form a band edge, spin–orbit coupling mixes them, which can brighten a weak or forbidden transition, though not one that parity forbids, and can shrink the spread between polarisations.", "The onsets share the error of HSE06's gap. In our tests on 25 oxides of early transition metals to which it gave 2 to 4 eV, HSE06 missed the measured gap, mostly an edge of absorption, by 0.4 eV on average, and was usually too wide.", "The remaining notes are on the crystal's structure and ground state.", "With spin–orbit coupling a gap in r²SCAN is usually too narrow, so it needn't be nearer the real one than the gap without."], "caution": "Some of these results are doubtful; see the notes after them.", "structure": {"cell": {"a": 5.887, "b": 8.804, "c": 7.422}, "sites": [["Bi", "4a", 0, 0, 0], ["V", "4c", 0, 0.3647, 0.25], ["O", "8f", 0, 0.2579, 0.0636], ["O", "8g", 0.2492, 0.4749, 0.25]], "relaxed_in": "r²SCAN", "starting_structure": "a calculated one from the Alexandria database"}, "values": {"refractive_index_at_long_wavelengths": 2.18, "electronic_permittivity": 4.74, "refractive_index_at_589_nm": 2.27, "refractive_index_at_589_nm_by_polarisation": {"along a": 2.25, "along b": 2.24, "along c": 2.32}, "birefringence_at_long_wavelengths": 0.078, "birefringence_at_589_nm": 0.084, "abbe_number": 16, "onset_of_direct_absorption_at_1_per_μm_eV": 3.51, "onset_above_band_gap_eV": 0.3, "onset_of_direct_absorption_at_10_per_μm_eV": 3.82, "direct_absorption_at_589_nm_per_μm": 0, "efficiency_of_an_ideal_solar_cell_0.5_μm_thick_by_direct_absorption_percent": 1.2}, "measured": ["Measured on BiVO4 (phase not stated): refractive index 2.45 (at 670 nm, mean index).", "Measured on BiVO4 (phase not stated): refractive index 2.45 (single crystal, at 670 nm, mean refractive index)."], "ground_state": {"method": "r²SCAN", "program": "dft", "energy_above_hull_meV_per_atom": 55, "magnetic_order": "none"}, "notes_on_the_results": {"notes": ["Every transition is moved up by 0.89 eV, which makes the least direct gap 3.39 eV, as in HSE06. The band gap in HSE06 is 3.22 eV, and without phonons nothing is absorbed between the two.", "The transition across r²SCAN's least direct gap, at Γ, is weak: its Kane energy 2|p|²/m is 0.20 eV, as a mean over polarisations (0.00 along a, 0.00 along b and 0.60 along c). The first transition at that point whose mean Kane energy is 1 eV or more lies 2.77 eV higher.", "Some polarisation reaches 1 per μm at 3.41 eV, and at 3.82 eV all of them do, a spread of 0.41 eV. By axis, it is first reached at 3.63 eV along a, 3.82 eV along b and 3.41 eV along c.", "Up to 10 eV, the mean ε₂, smoothed, has peaks of 2.9 at 4.1 eV, 6.4 at 6.0 eV and 9.0 at 7.5 eV.", "Spin–orbit coupling, which is left out, narrows the least direct gap by 0.46 eV, and may move the onsets by as much. A solar cell's efficiency could be far from this one.", "The remaining notes are on the crystal's structure and ground state.", "The crystal lies 55 meV per atom above another structure of this formula, one from the Materials Project in space group I4_1/a.", "Without spin–orbit coupling, a wide gap in r²SCAN of an oxide of Bi is typically within about 10% of the measured edge of absorption."]}, "run_times": {"this_property": ["HSE06 single point with band energies (12 atoms, 63 k-points, bands at 4 k-points): 24 s on 16 vCPUs (AMD EPYC).", "r²SCAN single point with independent-particle optics, 2 runs (12 atoms, 96 k-points): 12 s (1 k-point for the optics, 31 empty bands) and 3.2 min (50 empty bands) on 4 vCPUs (AMD EPYC).", "Together these used 20 vCPU-minutes."]}}